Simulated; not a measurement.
{"formula": "SiC", "space_group": "P3m1", "property": "electronic permittivity and Born charges", "method": {"name": "HSE06 perturbation theory, with the ions held, on the structure from r²SCAN", "program": "dft", "known_error": "In our tests of HSE06 on 19 crystals without moments, the electronic permittivity was typically 2% from the measured one, and at worst 35% too low."}, "notes": ["The indices and the reflectance, at normal incidence, hold well below the gap and above the vibrations, and the polarisability is by Clausius and Mossotti's relation. A single permittivity is a mean over directions, and the single index and the reflectance follow from the mean electronic permittivity. The principal indices are listed lowest first, and the birefringence is their spread.", "Tensors have x along a and y in the plane of a and b, and a Born tensor is that of the atom at its site's listed position, with a row for each direction of the field. An element's sites are numbered in the structure's order.", "The structure's stability wasn't tested in HSE06.", "The remaining notes are on the crystal's structure and ground state.", "The gap in r²SCAN is typically 20 to 30% too narrow, by our tests."], "values": {"electronic_permittivity": 6.46, "refractive_index": 2.54, "principal_refractive_indices": [2.528, 2.528, 2.567], "birefringence": 0.039, "reflectance_below_the_gap": 0.189, "electronic_polarisability_Å3_per_formula_unit": 3.18, "electronic_permittivity_tensor": [[6.39, 0, 0], [0, 6.39, 0], [0, 0, 6.59]], "born_charges_e": [{"site": "Si1", "mean": 2.75, "tensor": [[2.73, 0, 0], [0, 2.73, 0], [0, 0, 2.8]]}, {"site": "Si2", "mean": 2.78, "tensor": [[2.71, 0, 0], [0, 2.71, 0], [0, 0, 2.9]]}, {"site": "Si3", "mean": 2.78, "tensor": [[2.71, 0, 0], [0, 2.71, 0], [0, 0, 2.9]]}, {"site": "Si4", "mean": 2.75, "tensor": [[2.73, 0, 0], [0, 2.73, 0], [0, 0, 2.79]]}, {"site": "Si5", "mean": 2.77, "tensor": [[2.71, 0, 0], [0, 2.71, 0], [0, 0, 2.89]]}, {"site": "Si6", "mean": 2.75, "tensor": [[2.73, 0, 0], [0, 2.73, 0], [0, 0, 2.79]]}, {"site": "Si7", "mean": 2.77, "tensor": [[2.71, 0, 0], [0, 2.71, 0], [0, 0, 2.89]]}, {"site": "Si8", "mean": 2.69, "tensor": [[2.71, 0, 0], [0, 2.71, 0], [0, 0, 2.64]]}, {"site": "Si9", "mean": 2.68, "tensor": [[2.71, 0, 0], [0, 2.71, 0], [0, 0, 2.64]]}, {"site": "Si10", "mean": 2.68, "tensor": [[2.71, 0, 0], [0, 2.71, 0], [0, 0, 2.64]]}, {"site": "Si11", "mean": 2.75, "tensor": [[2.73, 0, 0], [0, 2.73, 0], [0, 0, 2.8]]}, {"site": "Si12", "mean": 2.77, "tensor": [[2.71, 0, 0], [0, 2.71, 0], [0, 0, 2.89]]}, {"site": "Si13", "mean": 2.75, "tensor": [[2.73, 0, 0], [0, 2.73, 0], [0, 0, 2.79]]}, {"site": "Si14", "mean": 2.77, "tensor": [[2.71, 0, 0], [0, 2.71, 0], [0, 0, 2.89]]}, {"site": "Si15", "mean": 2.75, "tensor": [[2.73, 0, 0], [0, 2.73, 0], [0, 0, 2.79]]}, {"site": "Si16", "mean": 2.78, "tensor": [[2.71, 0, 0], [0, 2.71, 0], [0, 0, 2.9]]}, {"site": "Si17", "mean": 2.78, "tensor": [[2.71, 0, 0], [0, 2.71, 0], [0, 0, 2.9]]}, {"site": "Si18", "mean": 2.69, "tensor": [[2.71, 0, 0], [0, 2.71, 0], [0, 0, 2.64]]}, {"site": "Si19", "mean": 2.69, "tensor": [[2.71, 0, 0], [0, 2.71, 0], [0, 0, 2.64]]}, {"site": "Si20", "mean": 2.68, "tensor": [[2.71, 0, 0], [0, 2.71, 0], [0, 0, 2.64]]}, {"site": "Si21", "mean": 2.68, "tensor": [[2.71, 0, 0], [0, 2.71, 0], [0, 0, 2.64]]}, {"site": "Si22", "mean": 2.68, "tensor": [[2.7, 0, 0], [0, 2.7, 0], [0, 0, 2.64]]}, {"site": "Si23", "mean": 2.68, "tensor": [[2.71, 0, 0], [0, 2.71, 0], [0, 0, 2.64]]}, {"site": "Si24", "mean": 2.68, "tensor": [[2.71, 0, 0], [0, 2.71, 0], [0, 0, 2.64]]}, {"site": "Si25", "mean": 2.75, "tensor": [[2.73, 0, 0], [0, 2.73, 0], [0, 0, 2.8]]}, {"site": "Si26", "mean": 2.78, "tensor": [[2.71, 0, 0], [0, 2.71, 0], [0, 0, 2.9]]}, {"site": "Si27", "mean": 2.78, "tensor": [[2.71, 0, 0], [0, 2.71, 0], [0, 0, 2.9]]}, {"site": "C1", "mean": -2.74, "tensor": [[-2.7, 0, 0], [0, -2.7, 0], [0, 0, -2.83]]}, {"site": "C2", "mean": -2.73, "tensor": [[-2.69, 0, 0], [0, -2.69, 0], [0, 0, -2.81]]}, {"site": "C3", "mean": -2.74, "tensor": [[-2.72, 0, 0], [0, -2.72, 0], [0, 0, -2.78]]}, {"site": "C4", "mean": -2.74, "tensor": [[-2.7, 0, 0], [0, -2.7, 0], [0, 0, -2.82]]}, {"site": "C5", "mean": -2.73, "tensor": [[-2.72, 0, 0], [0, -2.72, 0], [0, 0, -2.77]]}, {"site": "C6", "mean": -2.74, "tensor": [[-2.7, 0, 0], [0, -2.7, 0], [0, 0, -2.82]]}, {"site": "C7", "mean": -2.73, "tensor": [[-2.72, 0, 0], [0, -2.72, 0], [0, 0, -2.77]]}, {"site": "C8", "mean": -2.73, "tensor": [[-2.73, 0, 0], [0, -2.73, 0], [0, 0, -2.74]]}, {"site": "C9", "mean": -2.73, "tensor": [[-2.73, 0, 0], [0, -2.73, 0], [0, 0, -2.74]]}, {"site": "C10", "mean": -2.73, "tensor": [[-2.73, 0, 0], [0, -2.73, 0], [0, 0, -2.74]]}, {"site": "C11", "mean": -2.74, "tensor": [[-2.7, 0, 0], [0, -2.7, 0], [0, 0, -2.82]]}, {"site": "C12", "mean": -2.73, "tensor": [[-2.72, 0, 0], [0, -2.72, 0], [0, 0, -2.77]]}, {"site": "C13", "mean": -2.74, "tensor": [[-2.7, 0, 0], [0, -2.7, 0], [0, 0, -2.82]]}, {"site": "C14", "mean": -2.73, "tensor": [[-2.72, 0, 0], [0, -2.72, 0], [0, 0, -2.77]]}, {"site": "C15", "mean": -2.74, "tensor": [[-2.7, 0, 0], [0, -2.7, 0], [0, 0, -2.82]]}, {"site": "C16", "mean": -2.73, "tensor": [[-2.69, 0, 0], [0, -2.69, 0], [0, 0, -2.81]]}, {"site": "C17", "mean": -2.74, "tensor": [[-2.72, 0, 0], [0, -2.72, 0], [0, 0, -2.78]]}, {"site": "C18", "mean": -2.73, "tensor": [[-2.73, 0, 0], [0, -2.73, 0], [0, 0, -2.74]]}, {"site": "C19", "mean": -2.73, "tensor": [[-2.73, 0, 0], [0, -2.73, 0], [0, 0, -2.74]]}, {"site": "C20", "mean": -2.73}, {"site": "C21", "mean": -2.73}, {"site": "C22", "mean": -2.73}, {"site": "C23", "mean": -2.73}, {"site": "C24", "mean": -2.73, "tensor": [[-2.73, 0, 0], [0, -2.73, 0], [0, 0, -2.74]]}, {"site": "C25", "mean": -2.74, "tensor": [[-2.7, 0, 0], [0, -2.7, 0], [0, 0, -2.83]]}, {"site": "C26", "mean": -2.73, "tensor": [[-2.69, 0, 0], [0, -2.69, 0], [0, 0, -2.81]]}, {"site": "C27", "mean": -2.74, "tensor": [[-2.72, 0, 0], [0, -2.72, 0], [0, 0, -2.78]]}]}, "measured": ["Measured on SiC (3C, F-43m): electronic permittivity 6.52 (index squared extrapolated to zero photon energy, refractive index extrapolation).", "Measured on SiC (3C, F-43m): electronic permittivity 6.38 (298 K).", "Measured on SiC (phase not stated): electronic permittivity 6.6.", "Measured on SiC (phase not stated): refractive index 2.654.", "Measured on SiC (α, wurtzite, P63mc): refractive index 2.65 (300 K).", "Measured on SiC (phase not stated): size of the birefringence 0.043 (single crystal, at 589 nm).", "Measured on SiC (6-layer polytype, P63mc): size of the birefringence 0.043 (at 589 nm, Thibault's sodium-light value).", "Measured on SiC (α (4H or 6H)): size of the birefringence 0.043 (single crystal, at 589 nm)."], "structure": {"cell": {"a": 3.078, "c": 67.986}, "sites": [["Si", "1a", 0, 0, 0], ["Si", "1a", 0, 0, 0.0741], ["Si", "1a", 0, 0, 0.1482], ["Si", "1a", 0, 0, 0.2963], ["Si", "1a", 0, 0, 0.3704], ["Si", "1a", 0, 0, 0.5185], ["Si", "1a", 0, 0, 0.5926], ["Si", "1a", 0, 0, 0.7408], ["Si", "1a", 0, 0, 0.8519], ["Si", "1b", "1/3", "2/3", 0.0371], ["Si", "1b", "1/3", "2/3", 0.1852], ["Si", "1b", "1/3", "2/3", 0.2593], ["Si", "1b", "1/3", "2/3", 0.4074], ["Si", "1b", "1/3", "2/3", 0.4815], ["Si", "1b", "1/3", "2/3", 0.6296], ["Si", "1b", "1/3", "2/3", 0.7037], ["Si", "1b", "1/3", "2/3", 0.7778], ["Si", "1b", "1/3", "2/3", 0.926], ["Si", "1c", "2/3", "1/3", 0.1111], ["Si", "1c", "2/3", "1/3", 0.2222], ["Si", "1c", "2/3", "1/3", 0.3333], ["Si", "1c", "2/3", "1/3", 0.4445], ["Si", "1c", "2/3", "1/3", 0.5556], ["Si", "1c", "2/3", "1/3", 0.6667], ["Si", "1c", "2/3", "1/3", 0.8148], ["Si", "1c", "2/3", "1/3", 0.8889], ["Si", "1c", "2/3", "1/3", 0.963], ["C", "1a", 0, 0, 0.0278], ["C", "1a", 0, 0, 0.1019], ["C", "1a", 0, 0, 0.176], ["C", "1a", 0, 0, 0.3241], ["C", "1a", 0, 0, 0.3982], ["C", "1a", 0, 0, 0.5463], ["C", "1a", 0, 0, 0.6204], ["C", "1a", 0, 0, 0.7686], ["C", "1a", 0, 0, 0.8797], ["C", "1b", "1/3", "2/3", 0.0649], ["C", "1b", "1/3", "2/3", 0.213], ["C", "1b", "1/3", "2/3", 0.2871], ["C", "1b", "1/3", "2/3", 0.4352], ["C", "1b", "1/3", "2/3", 0.5093], ["C", "1b", "1/3", "2/3", 0.6574], ["C", "1b", "1/3", "2/3", 0.7315], ["C", "1b", "1/3", "2/3", 0.8056], ["C", "1b", "1/3", "2/3", 0.9538], ["C", "1c", "2/3", "1/3", 0.139], ["C", "1c", "2/3", "1/3", 0.2501], ["C", "1c", "2/3", "1/3", 0.3612], ["C", "1c", "2/3", "1/3", 0.4723], ["C", "1c", "2/3", "1/3", 0.5834], ["C", "1c", "2/3", "1/3", 0.6945], ["C", "1c", "2/3", "1/3", 0.8426], ["C", "1c", "2/3", "1/3", 0.9167], ["C", "1c", "2/3", "1/3", 0.9908]], "relaxed_in": "r²SCAN", "starting_structure": "a calculated one from the Materials Project"}, "ground_state": {"method": "r²SCAN", "program": "dft", "energy_above_hull_meV_per_atom": 0, "magnetic_order": "none"}, "run_times": {"this_property": ["HSE06 single point (54 atoms, 25 k-points): 66 s on 16 vCPUs (Intel Xeon).", "HSE06 DFPT permittivity and Born charges with their ground state (54 atoms, 25 k-points, further k-points of its own for the field's response): 6.6 min on 32 vCPUs (Intel Xeon).", "Together these used 3.8 vCPU-hours."]}}